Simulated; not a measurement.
{"formula": "Sc3Ga3Si", "space_group": "Imm2", "property": "Bader charges", "method": {"name": "r²SCAN, with Bader's analysis of the density", "program": "our DFT code", "known_error": "In our tests on over 100 crystals, our DFT code's and VASP's mean charges of an element differed by 0.01 e in the median, and by about 0.3 e at most, in perchlorates, where our DFT code's match a calculation with all the electrons."}, "notes": ["Sites are numbered by element in the order of the structure's list, and are given only where an element's atoms differ by 0.05 e or more.", "A Bader charge is not an oxidation state: in a salt it's usually smaller, and in an alloy it also counts how the atoms share the space.", "Our own script averages the atoms' charges, and gives any maximum of the density on a bond between two like atoms of a non-metal or metalloid to those atoms.", "Electrons between the atoms, as in an electride, count as an atom's unless the density has a maximum there."], "caution": "The crystal's structure or ground state is in some doubt; see the notes after the results.", "structure": {"cell": {"a": 3.913, "b": 3.91, "c": 17.302}, "sites": [["Sc", "2a", 0, 0, 0], ["Sc", "2a", 0, 0, 0.3716], ["Sc", "2b", 0, 0.5, 0.1806], ["Ga", "2a", 0, 0, 0.535], ["Ga", "2a", 0, 0, 0.8351], ["Ga", "2b", 0, 0.5, 0.7517], ["Si", "2b", 0, 0.5, 0.6172]], "relaxed_in": "r²SCAN", "starting_structure": "a calculated one from the Alexandria database"}, "values": {"mean_charges_e": {"Sc": 1.49, "Ga": -1.11, "Si": -1.14}, "charges_of_unlike_sites_e": {"Sc1": 1.46, "Sc2": 1.47, "Sc3": 1.54, "Ga1": -1.17, "Ga2": -1.27, "Ga3": -0.9}, "mean_basin_volumes_Å3": {"Sc": 12.5, "Ga": 24.1, "Si": 22.6}}, "ground_state": {"method": "r²SCAN", "program": "our DFT code", "energy_above_hull_meV_per_atom": 70, "magnetic_order": "ferromagnetic", "kind_of_order_is_decided_in_this_method": false}, "notes_on_the_results": {"notes": ["The remaining notes are on the crystal's structure and ground state.", "The magnetic order is undecided, since the lowest states are too close to rank with confidence. DFT often gives a metal weak moments that the real one lacks, so this one's may not be real."]}, "run_times": {"this_property": ["Our DFT code, r²SCAN single point with Bader charges (7 atoms, 675 k-points, spin-polarised): 36 s on 16 vCPUs (AMD EPYC)."]}}